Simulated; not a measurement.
{"material": "amorphous Si₅₈B₄₂ oxide", "family": "silicate glasses and oxynitrides", "design": {"base": "Si", "second": "B", "second_percent": 42, "third": null, "third_percent": 0, "fourth": null, "fourth_percent": 0, "nitrogen": 0}, "nominal_atomic_percent": {"B": 15.05, "O": 64.16, "Si": 20.79}, "method": "One cell of this glass, which learned potentials quenched from the melt and DFT then relaxed. One cell's values scatter about the glass's. Springs kept the hot anions from pairing. So fast a quench leaves more disorder than a real glass has, and the composition may really crystallise or unmix. VASP then calculated the cells in r²SCAN+rVV10 at one k-point, without spin. A cell counts as relaxed if no force is over 0.15 eV/Å. A learned potential proposes how the ions follow a strain or a field, and directions in which it slides are pinned. That can leave one cell's modulus a fifth too high. The moduli are Voigt's averages, an upper bound. Neighbours are counted within 1.32 times the cation's usual distance to its three nearest anions, and their means are over the cations. The mean bond length averages each kind of bond's median. The formation energy is from the elements' crystals and molecules, whose runs had their own cutoff and k-meshes, with no correction. The electrons' responses are plain r²SCAN's. The spectrum is of independent electrons on a finer mesh, with the empty bands raised by HSE06's shift. Tauc's line is fitted where α is 30,000 to 200,000 per cm, and no gap is given where it ends well below the cells' lowest transitions. The index is at 633 nm, from ε∞ in a finite field, with that spectrum's dispersion.", "check_against_measurements": {"summary": "Against measurements on dense films and bulk glasses of oxides and oxynitrides, this method's mean error, and its root-mean-square error in a change, were: density 1% low and 5% (45 cases); Young's modulus 18% low and 21% (29 cases); index 1% high and 3% (34 cases); dielectric constant κ 3% low and 37% (76 cases); Tauc gap 13% low and 23% (31 cases, and 1 with no value). Over amorphous materials of all sorts, they were 1% high and 2% for 50 bond lengths, and 1% high and 13% for 53 coordination numbers. No formation energy or thermal conductivity was compared.", "properties": {"density": {"bar": "met", "least_change_taken_as_resolved": "12%"}, "Young's modulus": {"bar": "missed, with an error in a change of 21% (23% among films), against a bar of 11% and 64% for predicting no change", "least_change_taken_as_resolved": "26%"}, "refractive index": {"bar": "missed, with an error in a change of 4.1% among films, against a bar of 3.5% and 19% for predicting no change", "least_change_taken_as_resolved": "7%"}, "dielectric constant κ": {"bar": "missed, with an error in a change of 37% (45% among films), against a bar of 15% and 90% for predicting no change", "least_change_taken_as_resolved": "57%"}, "Tauc gap": {"bar": "missed, with an error in a change of 23%, against a bar of 9% and 39% for predicting no change", "least_change_taken_as_resolved": "26%"}, "mean bond length": {"bar": "missed, with an error in a change of 2.7% among films, against a bar of 2% and 22% for predicting no change", "least_change_taken_as_resolved": "4%"}, "mean coordination number": {"bar": "missed, with an error in a change of 13% (15% among films), against a bar of 10% and 69% for predicting no change", "least_change_taken_as_resolved": "17%"}}}, "atoms_in_the_cell": {"B": 16, "O": 66, "Si": 21}, "density_g_per_cm3": 2.112, "youngs_modulus_gpa": 49.176, "mean_coordination": 3.568, "mean_bond_length_angstrom": 1.526, "formation_energy_ev_per_atom": -2.793, "static_dielectric_constant": 3.674, "refractive_index": 1.47, "tauc_gap_ev": 8.312, "bulk_modulus_gpa": 27.509, "shear_modulus_gpa": 20.455, "electronic_dielectric_constant": 2.138, "hse06_gap_between_levels_at_gamma_ev": 7.257, "failures": [], "structure_from_the_learned_potential": {"cubic_cell_side_angstrom": 11.283, "positions_angstrom": {"B": [[9.176, 7.999, 6.899], [0.881, 1.688, 9.783], [5.288, 4.478, 2.837], [2.925, 3.715, 3.38], [10.188, 2.578, 3.518], [7.238, 4.352, 8.875], [8.477, 0.235, 10.904], [10.884, 6.613, 3.804], [0.469, 11.022, 5.462], [10.583, 9.951, 7.41], [0.683, 10.378, 9.268], [7.318, 4.567, 1.237], [4.801, 0.966, 3.171], [4.966, 4.704, 10.176], [8.873, 4.757, 0.297], [9.259, 0.772, 2.079]], "O": [[1.979, 7.974, 0.189], [0.668, 9.178, 2.196], [8.542, 3.885, 1.363], [5.009, 10.609, 0.367], [2.114, 7.03, 8.92], [9.482, 2.408, 4.695], [3.204, 4.709, 8.054], [9.488, 1.879, 7.338], [6.077, 0.94, 2.639], [5.564, 5.471, 3.733], [9.952, 4.852, 10.808], [0.697, 4.108, 0.958], [4.847, 6.02, 10.539], [11.201, 2.543, 10.256], [1.078, 4.85, 9.752], [7.855, 7.719, 6.791], [10.464, 7.912, 3.933], [6.505, 10.582, 4.644], [2.414, 10.458, 0.747], [5.193, 3.03, 7.096], [10.154, 1.716, 2.474], [8.537, 0.108, 3.032], [4.627, 1.521, 9.108], [10.853, 9.749, 8.725], [10.092, 7.006, 7.102], [7.504, 10.557, 10.91], [3.968, 3.817, 10.474], [0.561, 0.381, 9.663], [7.487, 5.362, 8.002], [4.034, 9.804, 4.948], [9.807, 4.376, 6.58], [3.5, 1.499, 0.169], [0.886, 5.447, 7.202], [3.236, 8.692, 2.543], [6.755, 9.715, 2.098], [0.382, 2.661, 6.029], [8.802, 0.878, 9.74], [5.75, 6.351, 6.263], [1.554, 0.52, 5.182], [1.817, 9.651, 9.419], [0.111, 10.855, 6.76], [4.039, 8.446, 9.902], [2.813, 2.497, 6.586], [4.638, 1.104, 4.523], [1.657, 8.654, 4.596], [9.576, 9.294, 6.783], [8.188, 3.385, 9.067], [3.833, 4.734, 5.544], [6.085, 7.457, 8.677], [11.082, 5.867, 4.909], [2.102, 2.2, 9.422], [2.163, 4.768, 2.956], [3.743, 0.527, 2.466], [5.017, 0.198, 6.843], [11.038, 3.634, 3.409], [11.199, 6.097, 2.576], [7.675, 5.49, 0.236], [9.185, 0.554, 0.74], [7.01, 1.341, 7.906], [11.067, 10.429, 4.434], [6.231, 8.272, 11.221], [2.323, 2.698, 4.048], [6.132, 4.287, 1.778], [4.236, 3.613, 2.968], [3.855, 7.228, 4.664], [6.064, 4.197, 9.55]], "Si": [[4.763, 5.975, 5.06], [5.055, 11.018, 5.299], [5.338, 7.512, 10.101], [1.834, 5.499, 8.498], [3.764, 3.766, 6.839], [5.435, 1.518, 7.714], [0.615, 4.621, 2.473], [10.757, 5.683, 6.477], [6.387, 9.778, 0.511], [7.0, 10.953, 3.131], [8.39, 1.866, 8.541], [0.302, 9.065, 3.767], [1.767, 2.097, 5.434], [3.714, 0.107, 0.904], [2.447, 8.251, 9.921], [10.071, 2.83, 6.162], [6.786, 6.708, 7.445], [3.582, 2.289, 10.071], [2.081, 9.03, 1.422], [3.231, 8.625, 4.182], [0.103, 4.074, 10.753]]}}, "structure_relaxed_by_dft": {"cubic_cell_side_angstrom": 11.266, "positions_angstrom": {"B": [[9.181, 7.957, 6.894], [0.856, 1.699, 9.775], [5.293, 4.465, 2.825], [2.937, 3.691, 3.372], [10.157, 2.601, 3.5], [7.208, 4.321, 8.861], [8.466, 0.215, 10.887], [10.871, 6.619, 3.802], [0.513, 10.985, 5.45], [10.584, 9.913, 7.398], [0.672, 10.369, 9.273], [7.319, 4.604, 1.217], [4.801, 0.991, 3.179], [4.935, 4.704, 10.163], [8.876, 4.804, 0.273], [9.254, 0.763, 2.083]], "O": [[1.999, 7.954, 0.181], [0.649, 9.142, 2.177], [8.587, 4.02, 1.423], [4.982, 10.592, 0.377], [2.118, 7.034, 8.882], [9.412, 2.458, 4.662], [3.244, 4.718, 8.05], [9.445, 1.873, 7.314], [6.085, 0.959, 2.658], [5.554, 5.456, 3.73], [9.956, 4.889, 10.768], [0.711, 4.118, 0.957], [4.828, 6.017, 10.549], [11.163, 2.565, 10.244], [1.109, 4.852, 9.739], [7.865, 7.654, 6.767], [10.425, 7.913, 3.931], [6.483, 10.568, 4.657], [2.391, 10.45, 0.759], [5.177, 3.011, 7.048], [10.142, 1.723, 2.466], [8.536, 0.099, 3.045], [4.592, 1.545, 9.093], [10.825, 9.742, 8.724], [10.113, 6.978, 7.122], [7.476, 10.537, 10.902], [3.94, 3.82, 10.48], [0.552, 0.388, 9.672], [7.478, 5.301, 7.958], [4.007, 9.794, 4.939], [9.822, 4.358, 6.575], [3.469, 1.502, 0.173], [0.924, 5.403, 7.177], [3.223, 8.681, 2.538], [6.73, 9.71, 2.111], [0.347, 2.567, 5.959], [8.795, 0.844, 9.715], [5.72, 6.325, 6.265], [1.619, 0.478, 5.18], [1.809, 9.642, 9.416], [0.168, 10.785, 6.749], [4.051, 8.437, 9.855], [2.766, 2.518, 6.595], [4.631, 1.119, 4.535], [1.633, 8.634, 4.58], [9.576, 9.255, 6.771], [8.149, 3.35, 9.1], [3.804, 4.723, 5.516], [6.111, 7.406, 8.681], [11.077, 5.873, 4.906], [2.075, 2.214, 9.405], [2.177, 4.759, 2.97], [3.746, 0.541, 2.472], [4.977, 0.187, 6.85], [11.024, 3.647, 3.403], [11.207, 6.106, 2.576], [7.635, 5.453, 0.13], [9.167, 0.543, 0.743], [6.98, 1.332, 7.906], [11.066, 10.443, 4.406], [6.213, 8.252, 11.227], [2.333, 2.675, 4.038], [6.141, 4.314, 1.762], [4.249, 3.588, 2.952], [3.839, 7.216, 4.657], [6.012, 4.203, 9.502]], "Si": [[4.745, 5.962, 5.049], [5.028, 11.003, 5.304], [5.34, 7.495, 10.092], [1.86, 5.495, 8.48], [3.753, 3.764, 6.82], [5.408, 1.513, 7.704], [0.631, 4.625, 2.475], [10.77, 5.664, 6.472], [6.362, 9.764, 0.524], [6.994, 10.94, 3.149], [8.37, 1.844, 8.536], [0.281, 9.061, 3.749], [1.774, 2.065, 5.415], [3.691, 0.115, 0.912], [2.458, 8.246, 9.894], [10.035, 2.811, 6.134], [6.785, 6.663, 7.427], [3.548, 2.299, 10.063], [2.07, 9.013, 1.415], [3.211, 8.611, 4.177], [0.117, 4.094, 10.735]]}}, "run_times": ["melt and quench on the learned potential PET-MAD-S 1.6, 6 runs (98 to 103 atoms): 3,128 to 8,775 s each on 4 vCPUs (AMD EPYC, Intel Xeon).", "r²SCAN+rVV10 relaxation in VASP, 6 runs (98 to 103 atoms): 278 to 1,478 s each on 16 vCPUs (AMD EPYC, Intel Xeon).", "r²SCAN response to a field in VASP, 4 runs (98 to 103 atoms): 693 to 1,328 s each on 16 vCPUs (AMD EPYC, Intel Xeon).", "r²SCAN response to a field in VASP (again, by damped steps, as the Born charges had missed their sum rule), 3 runs (98 to 103 atoms): 1,365 to 3,135 s each on 16 vCPUs (AMD EPYC).", "r²SCAN+rVV10 force constants in VASP, 4 runs (98 to 103 atoms): 321 to 475 s each on 16 vCPUs (AMD EPYC, Intel Xeon).", "r²SCAN+rVV10 elastic constants in VASP, 6 runs (98 to 103 atoms): 625 to 2,068 s each on 16 vCPUs (AMD EPYC, Intel Xeon).", "HSE06 levels in VASP, 4 runs (98 to 103 atoms): 84 to 130 s each on 16 vCPUs (AMD EPYC).", "r²SCAN optical spectrum in VASP, 4 runs (98 to 103 atoms): 345 to 433 s each on 16 vCPUs (AMD EPYC, Intel Xeon)."]}